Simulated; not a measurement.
{"formula": "CoSb2O4", "space_group": "P4_2/m", "property": "surface energy and band edges", "of": {"face": "(1 0 0)", "terminations": ["SbO2 (out of Sb2O2), with Sb at 1.36 Å, O at 1.59 Å, O at 1.91 Å, 2 Co at 2.77 Å, O at 3.64 Å, O at 3.95 Å, Sb at 4.18 Å, SbO2 at 4.30 Å, Sb2O2 at 5.57 Å and O at 5.86 Å beneath it as cut", "SbO2, with Sb (out of Sb2O2) at 1.33 Å and O at 1.56 Å beneath it as cut"]}, "method": {"name": "r²SCAN+U (U = 2.3 eV on Co) on a slab", "program": "dft", "known_error": "Magnets with a gap are untested, and on ten faces of other crystals ionisation energies were on average 0.8 eV too low in r²SCAN and 0.4 eV off in HSE06, and up to 1.7 and 1.1 too low. No slab in those tests had a U."}, "notes": ["The slab was started in the crystal's magnetic order, and no other was tried at the face.", "The band edges are the crystal's own, and leave out the face's states in the gap, which either side may hold.", "The moments are sizes, for each element's outermost atoms, however deep those lie. Each is within a sphere whose radius is about 0.4 of its atom's shortest bond, so a change in that bond at the face changes the value by that alone.", "The cut isn't flat, but goes round some atoms.", "The cut breaks 7.9 Co–O (2.16 Å) bonds per nm², for the two new faces together.", "The slab's two sides differ, so its energy and stress are their means, and any pair of numbers is in the order of the terminations.", "In the slab's middle, the orbitals that have a U started from the crystal's own filling. Near its faces they went on from a thinner slab's, which had started from that too. The free atoms were slightly shaken. The outer ions' other fillings weren't searched, and one may lie lower.", "The slab is bare and stoichiometric. A learned potential (PET-OMat) chose its cut and starting positions, from which r²SCAN+U relaxed it, with its middle held. A reconstruction may have been missed.", "The values leave out spin–orbit coupling.", "The remaining notes are on the crystal's structure and ground state.", "In our tests on oxides, the gap in r²SCAN with a U missed measured ones by 0.5 eV on average, and was about as often too wide as too narrow.", "r²SCAN+U can choose the wrong magnetic order, or give one to a crystal that really has none.", "With a U, an order of the d orbitals can distort a crystal far more than it really does."], "values": {"mean_surface_energy_J_per_m2": 0.44, "ionisation_energy_eV": [6.49, 6.58], "electron_affinity_eV": [4.08, 4.17], "filled_surface_states_above_valence_top_eV": 0.54, "mean_tensile_surface_stress_averaged_over_directions_N_per_m": 0.2, "outer_atoms_move_out_from_slab_middle_A": [{"Sb": 0.23, "O": 0.45}, {"O": 0.2, "Sb": 0.09}], "moment_within_spheres_of_topmost_atoms_μB": [{"Co": 2.54}, {"Co": 2.55}], "their_moment_within_spheres_in_the_crystal_μB": [{"Co": 2.61}, {"Co": 2.61}]}, "structure": {"cell": {"a": 8.542, "c": 5.962}, "sites": [["Co", "4i", 0, 0.5, 0.246], ["Sb", "4j", 0.165, 0.1722, 0], ["Sb", "4j", 0.3348, 0.6784, 0], ["O", "4j", 0.1384, 0.3985, 0], ["O", "4j", 0.3616, 0.904, 0], ["O", "8k", 0.1771, 0.6799, 0.2483]], "relaxed_in": "r²SCAN+U (U = 2.3 eV on Co)", "starting_structure": "a calculated one from the Materials Project", "slab": {"atoms": 84, "thickness_A": 25.6, "surface_cell": {"a": 5.96, "b": 8.54, "gamma": 90.0}}}, "ground_state": {"method": "r²SCAN+U", "program": "dft", "energy_above_hull_meV_per_atom": 0, "magnetic_order": "antiferromagnetic"}, "notes_on_the_results": {"notes": ["A calculation of the band edges in HSE06 failed.", "The remaining notes are on the crystal's structure and ground state.", "The crystal's structure is within 0.1 Å of space group P4_2/mbc.", "The crystal's relaxation began in space group P4_2/mbc with 28 atoms in the primitive cell, and didn't keep that symmetry."]}, "run_times": {"this_property": ["The learned potential PET-OMat, first guess at the structure, which DFT may not use (28 atoms): 17 s on 4 vCPUs (Intel Xeon).", "The learned potential PET-OMat, screening and relaxations of candidate slabs, 4 runs: from 55 s (at most 96 atoms, 1 face) to 7.2 min (at most 197 atoms, 6 faces) on 16 vCPUs, summing to 16 min.", "r²SCAN+U relaxation in a fixed cell, 10 runs (spin-polarised): from 68 s (28 atoms, 36 k-points, 5 steps) to 23 min (140 atoms, 3 k-points, cell with vacuum, 8 steps) on 16 vCPUs (Intel Xeon), summing to 85 min.", "r²SCAN+U single point, 15 runs (spin-polarised): from 22 s (28 atoms, 36 k-points) to 17 min (140 atoms, 8 k-points, cell with vacuum) on 16 vCPUs (Intel Xeon), summing to 63 min.", "r²SCAN+U single point with band energies, 3 runs (spin-polarised, cell with vacuum): from 11 min (84 atoms, 12 k-points, bands at 29 k-points) to 24 min (140 atoms, 8 k-points, bands at 14 k-points) on 16 vCPUs, summing to 50 min.", "r²SCAN+U single point with band energies (28 atoms, 16 k-points, bands at 1 k-point, spin-polarised): 40 s on 4 vCPUs (Intel Xeon).", "HSE06 single point with band energies (28 atoms, 16 k-points, bands at 2 k-points, spin-polarised): 1.8 min on 16 vCPUs (AMD EPYC).", "HSE06 single point, unfinished (56 atoms, 6 k-points, spin-polarised, cell with vacuum): 20 h on 16 vCPUs (Intel Xeon).", "HSE06 single point, unfinished, 2 runs (84 atoms, 3 k-points, spin-polarised, cell with vacuum): 5.0 h each on 32 vCPUs (Intel Xeon).", "HSE06 single point, with its SCF unconverged, 2 runs (84 atoms, 3 k-points, spin-polarised, cell with vacuum): 17 to 19 min each on 32 vCPUs (Intel Xeon).", "Together these used 717 vCPU-hours.", "These runs were for 4 cuts of its faces together."]}}